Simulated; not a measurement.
{"title": "Diffusion of Re through CsCl-type RuSi, by Ru vacancies", "series": ["Guests in CsCl-type RuSi, on the Ru site", "Re in silicides, on a metal's site"], "method": "Plane-wave PAW DFT in our DFT code, in a neutral periodic cell of the ideal crystal, of fixed size, at 0 K, with no zero-point energy or spin–orbit coupling. The learned potential PET-OMat-S 1.0 proposed starting structures, and gives none of the values. r²SCAN relaxed them with quicker settings: a 2×2×2 k-mesh, a smearing of 0.2 eV, coarser grids, larger cores for a host's late metals, and plane waves that fade out around 390 eV. r²SCAN's energies are single points at those structures, on a 6×6×6 mesh (interpolated from a coarser one) with that cutoff at 450 eV and a search for lower electronic and magnetic states, and are extrapolated from a smearing of 0.1 eV to none. PBEsol, RPBE and optB86b-vdW gave single points on the coarse mesh, with spin only where r²SCAN has moments and with those structures stretched to each one's own lattice, and take r²SCAN's correction for the mesh.", "search": "The potential found 5 forms and tried 32 paths between them. r²SCAN then made 6 relaxations, screened the saddles that could matter by single points, and made 3 climbing-image elastic bands, from bent starts. No saddle's vibrations were calculated. The search allows one vacancy, within 5.3 Å of the guest, and at most one host atom on a wrong site, so it leaves out clusters of vacancies. This is diffusion through the perfect lattice, while in a real film grain boundaries are often much faster.", "definitions": "The migration barrier is the highest saddle of the lowest path found on which the guest can travel without end, over the defect's lowest form. The pair has to travel as a whole, so the vacancy must also get round the guest, or leave it and come back. A binding energy is positive where the two attract. The activation energies are the highest saddle over the lone guest on its site, with and without the cost of making the vacancy, and hold at low temperature while few guests are paired. But where a vacancy costs less than the binding energy, most guests on these sites are paired in equilibrium, so the one with equilibrium vacancies counts from the pair, and equals the migration barrier. Clusters aren't allowed for. A guest that prefers another sort of site has to pay that difference too. A removed host atom goes to a reservoir at either of two limits. Each is where the host meets that pure element (hexagonal close-packed Ru; diamond-cubic Si) or, if that comes first, where the other element's vacancies cost nothing. Each method has its own limits, which are named as in r²SCAN. These are outer bounds, which ignore antisites, the host's other compounds and any that the guest would form. A relaxation volume is by how much the defect would swell a free crystal, and directions are on the conventional cell's three axes.", "known_errors": "Against measurements, the main method's activation energies with equilibrium vacancies, taken at a pure element's chemical potential or midway between the two and not at these records' narrower limits, were 51% off on average (2.25 eV, and at worst 101% too high, for Mo in MoSi₂) for 10 cases in TiC, ZrC, NbC, NiAl, MoSi₂, TiSi₂, CoSi₂ and TiN, and 9 were too high. That misses our mark for the values. The other functionals erred alike. The cell's size and the search's limits explain a part. The rest, which wasn't tested, is probably that real samples are off stoichiometry, and diffuse by clusters of defects or along boundaries. So diffusion in a real film may be many decades faster. The barrier wasn't checked apart from the other terms. In tests, a final mesh 1.6 times as dense moved 9 barriers by 0.01 eV on average (0.4% of their size, and 0.03 eV at most), and 21 vacancies' formation energies by 0.03 eV on average (1.4% of their size, and 0.13 eV at most). Cells of twice the size moved 14 barriers by 0.09 eV on average (3.0% of their size, and 0.39 eV at most), and 12 vacancies' formation energies by 0.07 eV on average (2.3% of their size, and 0.29 eV at most). VASP in our DFT code's place moved 7 barriers by 0.01 eV on average (0.3% of their size, and 0.02 eV at most), and 4 vacancies' formation energies by 0.01 eV on average (0.3% of their size, and 0.02 eV at most). The search can miss a lower path or form. Of 53 routes that a test searched again, twice as hard and with other potentials, 4 ended with a saddle or a resting form over 0.1 eV lower, and 2 with one that much higher, by up to 23% of the barrier. Binding energies are less sure in proportion. The denser mesh moved 7 of them by 0.03 eV on average (9% of their size, and 0.06 eV at most), and the larger cells moved 10 by 0.04 eV (10%, and 0.14 eV at most).", "host": {"name": "CsCl-type RuSi", "structure": "CsCl type", "space_group": "Pm-3m (221)", "r²SCAN lattice constants, Å": [2.914, 2.914, 2.914], "r²SCAN bulk modulus, GPa": 279, "supercell": "108 sites, at least 12.36 Å from their images", "formation energy, eV per atom": {"r²SCAN": -0.65, "PBEsol": -0.71, "RPBE": -0.6, "optB86b-vdW": -0.59}, "r²SCAN mean Bader charges, e": {"Ru": -0.78, "Si": 0.78}, "r²SCAN chemical potentials, in eV from the pure elements'": {"Si-rich": {"Ru": -1.3, "Si": 0.0}}}, "values": {"migration barrier, eV": {"r²SCAN": 4.57, "PBEsol": 4.36, "RPBE": 4.01, "optB86b-vdW": 4.16}, "vacancy's formation energy, eV": {"against pure Ru": {"r²SCAN": 1.98, "PBEsol": 2.03, "RPBE": 1.86, "optB86b-vdW": 1.89}, "Ru-rich (where Si vacancies cost nothing)": {"PBEsol": 1.52, "RPBE": 1.13, "optB86b-vdW": 1.31}, "Si-rich": {"r²SCAN": 0.68, "PBEsol": 0.6, "RPBE": 0.66, "optB86b-vdW": 0.71}}, "activation energy with equilibrium vacancies, eV": {"Ru-rich (where Si vacancies cost nothing)": {"r²SCAN": 5.65, "PBEsol": 5.99, "RPBE": 5.26, "optB86b-vdW": 5.59}, "Si-rich": {"r²SCAN": 5.38, "PBEsol": 5.07, "RPBE": 4.79, "optB86b-vdW": 4.99}}, "binding energy of the lowest pair, eV": {"r²SCAN": -0.13, "PBEsol": -0.12, "RPBE": -0.12, "optB86b-vdW": -0.12}, "activation energy at a fixed concentration of vacancies, eV": {"r²SCAN": 4.7, "PBEsol": 4.47, "RPBE": 4.13, "optB86b-vdW": 4.28}, "r²SCAN binding energy of a pair 5.05 Å apart, eV": -0.13, "the path's highest hop that moves the guest": {"in which": "the guest moves 2.91 Å", "its top over the lowest pair, eV": {"r²SCAN": 4.57, "PBEsol": 4.36, "RPBE": 4.01, "optB86b-vdW": 4.16}}, "directions": "That barrier is for travel in all three dimensions."}, "rates": {"about": "Each is log₁₀ of a rate in s⁻¹, as ν exp(−E/kT) with that functional's energy. ν is 3.6 THz, the frequency in a sine-shaped well of the limiting hop's r²SCAN height, length and mass. That leaves out the entropy and the number of equivalent hops, which can add two or more decades, and an error of 0.1 eV is 0.75 decades at 400 °C.", "one pair's passages over the highest saddle": {"100 °C": {"r²SCAN": -49.2, "PBEsol": -46.3, "RPBE": -41.6, "optB86b-vdW": -43.6}, "400 °C": {"r²SCAN": -21.7, "PBEsol": -20.1, "RPBE": -17.5, "optB86b-vdW": -18.6}, "800 °C": {"r²SCAN": -8.9, "PBEsol": -7.9, "RPBE": -6.3, "optB86b-vdW": -7.0}}}, "the lowest form, in r²SCAN": {"form": "The guest is on a site of Ru, 0.01 Å from its centre. Empty site: Ru (5.0 Å from the guest).", "guest's nearest atoms' distances, Å": {"Si": [2.51, 2.51, 2.51, 2.52, 2.52, 2.53, 2.53, 2.6], "Ru": [2.95, 2.95, 2.95, 2.96, 2.96, 2.96]}, "guest's Bader charge, e": -0.79, "guest's Bader volume, Å³": 16.4, "guest's moment, μB": 0.0, "relaxation volume, Å³": -4.8, "atoms around the guest (x y z from it, Å)": "Si -1.44 1.44 -1.46; Si -1.44 -1.46 1.44; Si 1.46 1.44 1.44; Si 1.46 1.45 -1.46; Si -1.45 -1.46 -1.46; Si 1.46 -1.46 1.45; Si 1.46 -1.46 -1.46; Si -1.50 1.50 1.50; Ru 0.00 -0.01 2.95; Ru -2.95 -0.01 0.00; Ru 0.00 2.95 0.00; Ru 0.01 -2.96 -0.01; Ru 2.96 -0.01 -0.01; Ru 0.01 -0.01 -2.96"}, "the highest saddle, in r²SCAN": {"on a hop in which": "the guest moves 2.91 Å", "guest's nearest atoms' distances, Å": {"Si": [2.34, 2.34, 2.34, 2.34]}, "guest's Bader charge, e": -0.85, "guest's Bader volume, Å³": 20.1, "guest's moment, μB": 0.0, "relaxation volume, Å³": 3.1, "atoms around the guest (x y z from it, Å)": "Si 1.66 1.66 0.00; Si -1.66 1.66 0.00; Si 1.66 -1.66 0.00; Si -1.66 -1.66 0.00; Ru 0.00 2.86 -1.44; Ru 0.00 2.86 1.44; Ru -2.86 0.00 -1.44; Ru 2.86 0.00 -1.44; Ru 2.86 0.00 1.44; Ru -2.86 0.00 1.44; Ru 0.00 -2.86 -1.44; Ru 0.00 -2.86 1.44; Si 1.38 -1.38 -2.87; Si 1.38 -1.38 2.87; Si -1.38 -1.38 -2.87; Si -1.38 -1.38 2.87; Si -1.38 1.38 -2.88; Si -1.38 1.38 2.88; Si 1.38 1.38 -2.88; Si 1.38 1.38 2.88"}, "path": {"about": "Energies here are r²SCAN's with the quicker settings, over form A, which is the lowest with the final ones. These hops can be repeated without end, and each round advances the guest by 2.06 Å along [0 1 -1] on average.", "forms": {"A": {"energy, eV": 0.0, "form": "The guest is on a site of Ru, 0.01 Å from its centre. Empty site: Ru (5.0 Å from the guest)."}, "B": {"energy, eV": 0.0, "form": "The guest is on a site of Ru, 0.02 Å from its centre. Empty site: Ru (4.1 Å from the guest)."}, "C": {"energy, eV": 0.04, "form": "The guest is on a site of Ru, 0.0 Å from its centre. Empty site: Ru (2.9 Å from the guest)."}}, "hops": [{"from": "A", "to": "B", "in which": "an atom of Ru moves 2.9 Å", "top, eV": 3.63}, {"from": "B", "to": "C", "in which": "an atom of Ru moves 2.92 Å", "top, eV": 3.44}, {"from": "C", "to": "C", "in which": "the guest moves 2.91 Å", "top, eV": 4.16}, {"from": "C", "to": "B", "in which": "an atom of Ru moves 2.92 Å", "top, eV": 3.44}, {"from": "B", "to": "A", "in which": "an atom of Ru moves 2.9 Å", "top, eV": 3.63}]}, "run_times": ["r²SCAN relaxation of the perfect supercell, in our DFT code (108 atoms): 90 s on 16 vCPUs (Intel Xeon).", "r²SCAN single points at the full cutoff, on the fine mesh with a search for lower electronic states, and on the coarse mesh, in our DFT code, 6 runs (107 to 108 atoms): 42 to 58 s each on one H100.", "single points in PBEsol, RPBE, optB86b-vdW, in our DFT code, 4 runs (107 to 108 atoms): 10 to 17 s each on one H100.", "relaxations of a reference crystal or molecule in each functional, in our DFT code, 8 runs (2 to 8 atoms): 6 to 14 s each on 8 vCPUs (AMD EPYC).", "a search for forms and paths with the learned potential PET-OMat-S 1.0, which only proposes structures (107 atoms): 706 s on 8 vCPUs (AMD EPYC).", "a stretch of the search for the lowest path, which is many r²SCAN relaxations and elastic bands, in our DFT code (107 atoms): 79 s on one H100.", "a search for single sites' forms with the learned potential PET-OMat-S 1.0, which only proposes structures, 2 runs (107 to 108 atoms): 40 to 286 s each on 4 vCPUs (AMD EPYC, Intel Xeon).", "r²SCAN relaxations of one site, in our DFT code, 2 runs (107 to 108 atoms): 37 to 218 s each on 8 vCPUs (AMD EPYC, AMD EPYC 9755)."]}